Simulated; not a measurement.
{"material": "amorphous Si₀.₆Ta₀.₄O₁.₆N₀.₄ on monolayer MoTe₂", "family": "amorphous insulators on monolayer channels", "design": {"channel": "MoTe2", "host": "Si", "guest": "Ta", "share": 0.4, "nitrogen": 0.2}, "what": "one periodic stack of amorphous Si₀.₆Ta₀.₄O₁.₆N₀.₄ and monolayer MoTe₂, with two interfaces", "formula": "Mo12Ta20H8N20O84Si30Te24", "method": "A stack is periodic, with one perfect trigonal prismatic sheet of 12 formula units between the two faces of a film of the insulator. The film was melted and quenched alone by the learned potential PET-MAD, with every mass set to 25 u, and four hydrogens on each face, which extra anions balance (two H₂O in an oxide). Restraints kept it within 21 Å, the anions apart, and each hydrogen on an anion near its face. That potential, with D3's dispersion, laid the sheet on the film and set the stack's height. Then r²SCAN+rVV10 relaxed its atoms for up to about eight steps at Γ, and r²SCAN at one other k-point lined up the sheet and the film's middle by the potentials at their atoms. The insulator's edges are medians over 6 cells of the glass alone, which PET-MAD quenched and r²SCAN relaxed. They are from PBE0 with 1/ε∞ of exact exchange, in one snapshot of PET-MAD's zero-point and 300 K vibrations. The sheet is cut from the 2H crystal, as r²SCAN+rVV10 relaxes that. Its edges are the free sheet's in HSE06, each moved as spin–orbit coupling moves r²SCAN's. The code is our DFT code, but for the crystal, the spin–orbit shifts and the glass's ε∞, which are VASP's.", "check_against_measurements": {"summary": "This method failed its check, against 20 barriers for holes by photoemission on MoS₂ and WS₂ of one or more layers. A change of insulator was 1.31 eV off (root mean square), where 0.5 was allowed and predicting no change gives 1.28. The values were 1.0 eV off, and the worst, one each of TiO₂ and ZnO, 2.5 eV. Three changes of channel on silica were 0.95 eV off, against 0.57. Six conduction edges by internal photoemission were from 0.4 eV too low to 1.4 eV too high. These figures are from before hydrogen was tethered to the anions in the melt. The channel's gap, which the barrier for electrons subtracts, is unchecked, as are the density, the permittivity and the bonds.", "properties": {}}, "caveats": ["The barriers rest on the dipoles of the film's faces, which the potential and the assumed amount of hydrogen set, and the standard errors leave that out. The potential feels no long-range field, and nothing keeps a film unpolarised. So a stack's barriers are for the film's middle, between faces whose own can differ by 2 eV. An insulator that is grown on a sheet may meet it quite differently, and its screening of the sheet's gap isn't included.", "A stack has a gap if r²SCAN gives it over 0.3 eV at its one k-point. The others are averaged in, and the mean is unsound if they are the majority.", "By our own rule, a cell is partly crystallised if its cations' strongest Bragg peak is over half a perfect crystal's. Glassy ones have 0.15 to 0.4 of it, and some lie between.", "The hybrid's gaps of these glasses can miss those of real films by about 2 eV either way. Silica's is 9.9 eV against a measured 8.9 (Afanas'ev and Stesmans, 2000).", "The quick quench leaves defects in some films, such as molecules of water, or silicon with under four anions."], "against_photoemission": "This very pair wasn't compared. In the check's SiO₂ on multilayer MoTe₂, the insulator's conduction edge over the channel's valence edge is 0.28 eV below one group's measured value. Nitrogen moves the valence edge, and this design may miss by another amount.", "this_stack": {"electron_barrier_ev": 1.224, "hole_barrier_ev": 2.871, "r2scan_gap_at_one_k_point_ev": 0.108}, "mean_of_all_stacks": {"electron_barrier_ev": 0.957, "hole_barrier_ev": 3.138, "percent_with_a_gap": 93.75}, "partly_crystallised": false, "strongest_bragg_peak_of_the_cations": 0.214, "closest_pair_across_without_hydrogen": {"atoms": "Te–O", "angstrom": 3.19}, "hydrogens_on_no_anion": 0, "oxygens_with_two_or_more_hydrogens": 0, "silicons_with_under_four_anions": 0, "quench_ps": 13.8, "structure_from_learned_potential": {"lattice_angstrom": [[12.271, 0.0, 0.0], [-6.135, 10.627, 0.0], [0.0, 0.0, 28.708]], "sites_fractional": [["Mo", 0.1638, 0.6721, 0.0617], ["Te", 0.8308, 0.3382, 0.9988], ["Te", 0.8305, 0.3401, 0.1235], ["Mo", 0.3308, 0.0056, 0.0619], ["Te", 0.9983, 0.6726, 0.9982], ["Te", 0.9958, 0.6713, 0.1236], ["Mo", 0.1643, 0.1722, 0.0615], ["Te", 0.8324, 0.841, 0.9983], ["Te", 0.8301, 0.8381, 0.1235], ["Mo", 0.3311, 0.5059, 0.0613], ["Te", 0.9976, 0.1724, 0.999], ["Te", 0.9981, 0.1727, 0.1241], ["Mo", 0.4971, 0.8387, 0.062], ["Te", 0.1638, 0.5052, 0.999], ["Te", 0.1645, 0.5055, 0.124], ["Mo", 0.4964, 0.3384, 0.0603], ["Te", 0.1649, 0.0056, 0.999], ["Te", 0.1635, 0.0052, 0.124], ["Mo", 0.6637, 0.6744, 0.06], ["Te", 0.3296, 0.3385, 0.9984], ["Te", 0.3315, 0.3391, 0.1236], ["Mo", 0.8314, 0.0061, 0.0617], ["Te", 0.4959, 0.6729, 0.9983], ["Te", 0.4979, 0.6718, 0.1237], ["Mo", 0.6637, 0.1723, 0.0615], ["Te", 0.3311, 0.8387, 0.9994], ["Te", 0.3302, 0.8386, 0.1245], ["Mo", 0.8307, 0.5062, 0.0605], ["Te", 0.4967, 0.1706, 0.9986], ["Te", 0.4976, 0.1741, 0.1238], ["Mo", 0.9976, 0.8389, 0.0612], ["Te", 0.6635, 0.5058, 0.9979], ["Te", 0.6622, 0.5078, 0.1211], ["Mo", 0.9977, 0.3392, 0.0616], ["Te", 0.6638, 0.0046, 0.9995], ["Te", 0.6645, 0.0062, 0.1242], ["O", 0.4492, 0.1588, 0.4749], ["O", 0.5116, 0.06, 0.6712], ["O", 0.6694, 0.8198, 0.6946], ["Ta", 0.0611, 0.18, 0.5888], ["O", 0.0268, 0.8524, 0.6247], ["N", 0.0559, 0.7542, 0.6963], ["O", 0.5237, 0.6233, 0.4283], ["O", 0.5184, 0.6606, 0.8696], ["N", 0.379, 0.7285, 0.4429], ["Si", 0.9774, 0.1023, 0.3928], ["Si", 0.2088, 0.8363, 0.8292], ["O", 0.8714, 0.0324, 0.7188], ["Ta", 0.535, 0.4945, 0.5711], ["O", 0.0493, 0.8153, 0.5373], ["Si", 0.7437, 0.4935, 0.4967], ["Si", 0.731, 0.971, 0.698], ["Si", 0.503, 0.5058, 0.3167], ["O", 0.3292, 0.978, 0.8285], ["O", 0.8404, 0.8081, 0.5024], ["O", 0.8962, 0.5729, 0.4992], ["N", 0.4014, 0.3347, 0.4203], ["O", 0.0393, 0.0349, 0.5598], ["Ta", 0.477, 0.9338, 0.3302], ["O", 0.9619, 0.8275, 0.3444], ["Si", 0.5537, 0.3679, 0.8001], ["N", 0.5621, 0.0973, 0.3163], ["O", 0.6454, 0.3411, 0.2977], ["O", 0.3619, 0.3848, 0.321], ["O", 0.425, 0.3627, 0.5294], ["O", 0.4986, 0.0917, 0.7621], ["Ta", 0.3992, 0.6247, 0.39], ["O", 0.2336, 0.0758, 0.3885], ["O", 0.5872, 0.66, 0.53], ["Ta", 0.497, 0.4095, 0.6969], ["O", 0.3141, 0.6923, 0.349], ["O", 0.4818, 0.6198, 0.3321], ["Si", 0.3895, 0.0944, 0.7931], ["O", 0.5219, 0.8669, 0.2795], ["O", 0.7599, 0.6607, 0.6822], ["O", 0.0906, 0.8004, 0.2544], ["Si", 0.081, 0.4202, 0.528], ["O", 0.9008, 0.5345, 0.6312], ["O", 0.6864, 0.3948, 0.8225], ["N", 0.7218, 0.8185, 0.3063], ["O", 0.1362, 0.4549, 0.3239], ["Si", 0.5103, 0.9378, 0.5432], ["O", 0.014, 0.5083, 0.7466], ["O", 0.8152, 0.58, 0.2905], ["O", 0.7005, 0.7576, 0.7956], ["Si", 0.3317, 0.7295, 0.7577], ["O", 0.8819, 0.1272, 0.5751], ["O", 0.4086, 0.8619, 0.7269], ["O", 0.7322, 0.0244, 0.6465], ["Si", 0.2907, 0.6846, 0.4936], ["O", 0.9953, 0.3482, 0.3953], ["O", 0.3156, 0.898, 0.3021], ["N", 0.1219, 0.2256, 0.3689], ["O", 0.8079, 0.8937, 0.595], ["Ta", 0.9201, 0.8545, 0.5599], ["Ta", 0.3015, 0.2455, 0.3636], ["Ta", 0.8992, 0.6805, 0.6467], ["O", 0.5483, 0.0114, 0.4931], ["Si", 0.9519, 0.3763, 0.7161], ["Si", 0.6412, 0.6871, 0.6747], ["O", 0.0309, 0.1773, 0.6544], ["N", 0.4982, 0.3916, 0.6292], ["O", 0.6501, 0.0118, 0.7305], ["N", 0.4066, 0.7775, 0.5344], ["Ta", 0.0542, 0.6892, 0.7578], ["O", 0.0802, 0.8181, 0.8027], ["O", 0.6749, 0.4873, 0.5465], ["O", 0.2762, 0.082, 0.761], ["Ta", 0.5327, 0.6398, 0.8114], ["O", 0.1929, 0.1263, 0.4748], ["O", 0.3872, 0.5337, 0.5774], ["O", 0.8076, 0.3229, 0.7366], ["O", 0.937, 0.7326, 0.4272], ["O", 0.68, 0.3491, 0.4765], ["Ta", 0.4854, 0.703, 0.5771], ["Si", 0.1998, 0.7785, 0.2786], ["O", 0.5958, 0.4998, 0.357], ["Si", 0.7657, 0.9988, 0.5948], ["Si", 0.5568, 0.2257, 0.332], ["O", 0.9967, 0.4385, 0.5678], ["O", 0.6006, 0.6604, 0.62], ["Ta", 0.5924, 0.4229, 0.4131], ["O", 0.1158, 0.3172, 0.5482], ["O", 0.4241, 0.6891, 0.7818], ["N", 0.9365, 0.4234, 0.8372], ["O", 0.5225, 0.021, 0.4054], ["O", 0.512, 0.4719, 0.8071], ["Ta", 0.6082, 0.1816, 0.4437], ["Si", 0.1897, 0.6034, 0.3174], ["O", 0.7739, 0.2046, 0.4422], ["O", 0.9633, 0.1573, 0.4435], ["Si", 0.0025, 0.1619, 0.7101], ["Si", 0.6843, 0.4654, 0.268], ["Si", 0.7326, 0.8871, 0.3589], ["Si", 0.22, 0.129, 0.7209], ["Si", 0.4111, 0.0249, 0.6289], ["Ta", 0.2834, 0.733, 0.657], ["N", 0.221, 0.7342, 0.7907], ["N", 0.8512, 0.0307, 0.3615], ["O", 0.5278, 0.5761, 0.7068], ["O", 0.5809, 0.858, 0.3748], ["Si", 0.1532, 0.0181, 0.4347], ["Si", 0.0105, 0.4963, 0.6195], ["Si", 0.1233, 0.3688, 0.3702], ["O", 0.1112, 0.1539, 0.7391], ["O", 0.3825, 0.1371, 0.6181], ["N", 0.6892, 0.5564, 0.4565], ["O", 0.9752, 0.3919, 0.6607], ["O", 0.9856, 0.3635, 0.4849], ["N", 0.3344, 0.2586, 0.6923], ["N", 0.6107, 0.2769, 0.3893], ["O", 0.877, 0.5991, 0.774], ["Ta", 0.6703, 0.7211, 0.4696], ["O", 0.628, 0.9251, 0.5665], ["Si", 0.1415, 0.8882, 0.6625], ["Ta", 0.0377, 0.7362, 0.482], ["O", 0.1908, 0.7988, 0.8833], ["Ta", 0.9724, 0.7132, 0.3038], ["O", 0.5798, 0.3691, 0.7433], ["O", 0.723, 0.448, 0.2165], ["O", 0.2544, 0.4684, 0.3989], ["N", 0.1537, 0.6201, 0.6226], ["O", 0.5774, 0.5085, 0.2695], ["N", 0.6652, 0.8713, 0.4672], ["O", 0.1619, 0.0191, 0.6824], ["O", 0.2274, 0.6653, 0.2638], ["Si", 0.9123, 0.8262, 0.3969], ["O", 0.0058, 0.9791, 0.4157], ["N", 0.0876, 0.6649, 0.3248], ["O", 0.2156, 0.5392, 0.5114], ["N", 0.2756, 0.8938, 0.6454], ["Ta", 0.3664, 0.2478, 0.4799], ["Si", 0.3537, 0.2472, 0.6315], ["O", 0.4369, 0.7568, 0.6322], ["Ta", 0.5363, 0.8888, 0.4417], ["N", 0.6805, 0.195, 0.8811], ["O", 0.8313, 0.6907, 0.5902], ["O", 0.2564, 0.6386, 0.7136], ["O", 0.157, 0.9, 0.4534], ["N", 0.6574, 0.1009, 0.8694], ["O", 0.4147, 0.2054, 0.3311], ["O", 0.7664, 0.7958, 0.3989], ["O", 0.9996, 0.2816, 0.7323], ["O", 0.4677, 0.0056, 0.5806], ["Ta", 0.8321, 0.432, 0.7885], ["Si", 0.9257, 0.2669, 0.4425], ["O", 0.4489, 0.2306, 0.818], ["Si", 0.5189, 0.0096, 0.7229], ["O", 0.2377, 0.235, 0.6027], ["O", 0.1709, 0.7052, 0.4846], ["H", 0.5616, 0.9128, 0.2513], ["H", 0.7785, 0.8839, 0.2826], ["H", 0.6352, 0.7665, 0.2922], ["H", 0.7137, 0.3681, 0.2075], ["H", 0.0239, 0.4358, 0.8318], ["H", 0.9114, 0.4028, 0.8712], ["H", 0.7634, 0.8136, 0.8175], ["H", 0.1108, 0.7348, 0.8953]]}, "structure_after_r2scan": {"lattice_angstrom": [[12.271, 0.0, 0.0], [-6.135, 10.627, 0.0], [0.0, 0.0, 28.708]], "sites_fractional": [["Mo", 0.1519, 0.7045, 0.0506], ["Te", 0.8178, 0.3698, 0.9877], ["Te", 0.818, 0.3712, 0.1126], ["Mo", 0.3195, 0.0374, 0.0508], ["Te", 0.9854, 0.704, 0.9878], ["Te", 0.9839, 0.7033, 0.1129], ["Mo", 0.1515, 0.2045, 0.0503], ["Te", 0.8188, 0.8718, 0.9873], ["Te", 0.8179, 0.8699, 0.1128], ["Mo", 0.319, 0.5372, 0.0505], ["Te", 0.985, 0.2041, 0.9876], ["Te", 0.9858, 0.2043, 0.1133], ["Mo", 0.4836, 0.8689, 0.0515], ["Te", 0.1518, 0.5372, 0.9881], ["Te", 0.1518, 0.537, 0.1129], ["Mo", 0.4843, 0.3696, 0.0498], ["Te", 0.1525, 0.0372, 0.9881], ["Te", 0.1512, 0.037, 0.1127], ["Mo", 0.6508, 0.7058, 0.0495], ["Te", 0.3181, 0.3707, 0.9874], ["Te", 0.3189, 0.3702, 0.1129], ["Mo", 0.8201, 0.0378, 0.0507], ["Te", 0.4832, 0.7047, 0.9876], ["Te", 0.4851, 0.7028, 0.1135], ["Mo", 0.6508, 0.2041, 0.0506], ["Te", 0.3198, 0.871, 0.9883], ["Te", 0.3175, 0.8703, 0.1138], ["Mo", 0.818, 0.5375, 0.0498], ["Te", 0.4848, 0.2028, 0.9874], ["Te", 0.485, 0.2048, 0.1133], ["Mo", 0.9843, 0.87, 0.0502], ["Te", 0.6509, 0.5377, 0.9872], ["Te", 0.6506, 0.5393, 0.1114], ["Mo", 0.9845, 0.3697, 0.0505], ["Te", 0.651, 0.0356, 0.9892], ["Te", 0.6522, 0.0374, 0.1131], ["O", 0.466, 0.1483, 0.4823], ["O", 0.517, 0.0557, 0.6777], ["O", 0.6713, 0.8112, 0.7006], ["Ta", 0.0701, 0.175, 0.5923], ["O", 0.0441, 0.8415, 0.6242], ["N", 0.0659, 0.7443, 0.698], ["O", 0.5175, 0.6004, 0.4314], ["O", 0.5403, 0.6647, 0.8727], ["N", 0.3877, 0.7243, 0.448], ["Si", 0.9809, 0.0961, 0.3927], ["Si", 0.2008, 0.8132, 0.8318], ["O", 0.8773, 0.0221, 0.7238], ["Ta", 0.5321, 0.4816, 0.5764], ["O", 0.0616, 0.8319, 0.5309], ["Si", 0.7534, 0.4972, 0.5015], ["Si", 0.7362, 0.9627, 0.7032], ["Si", 0.4914, 0.5026, 0.3198], ["O", 0.3168, 0.9575, 0.8345], ["O", 0.8306, 0.802, 0.5085], ["O", 0.9076, 0.5824, 0.503], ["N", 0.386, 0.3206, 0.4147], ["O", 0.0465, 0.0325, 0.561], ["Ta", 0.4991, 0.9624, 0.338], ["O", 0.9515, 0.8116, 0.3451], ["Si", 0.5541, 0.3525, 0.8112], ["N", 0.582, 0.1207, 0.3183], ["O", 0.6667, 0.368, 0.2987], ["O", 0.3493, 0.382, 0.3181], ["O", 0.4274, 0.3576, 0.5307], ["O", 0.4904, 0.0699, 0.7683], ["Ta", 0.3882, 0.6091, 0.3973], ["O", 0.2281, 0.0626, 0.3766], ["O", 0.573, 0.6478, 0.5289], ["Ta", 0.516, 0.3964, 0.7046], ["O", 0.2936, 0.6734, 0.3613], ["O", 0.467, 0.6149, 0.3376], ["Si", 0.3822, 0.0754, 0.7992], ["O", 0.533, 0.8848, 0.2871], ["O", 0.7916, 0.6832, 0.6847], ["O", 0.1138, 0.8176, 0.2629], ["Si", 0.0873, 0.412, 0.5296], ["O", 0.907, 0.524, 0.633], ["O", 0.689, 0.3852, 0.8334], ["N", 0.714, 0.8092, 0.3082], ["O", 0.1302, 0.4479, 0.3256], ["Si", 0.5165, 0.9196, 0.55], ["O", 0.0079, 0.4935, 0.7461], ["O", 0.8206, 0.5976, 0.2752], ["O", 0.7057, 0.7288, 0.7957], ["Si", 0.3352, 0.7141, 0.7608], ["O", 0.8882, 0.1195, 0.5798], ["O", 0.416, 0.8475, 0.7305], ["O", 0.7379, 0.0157, 0.6516], ["Si", 0.3007, 0.6806, 0.4993], ["O", 0.989, 0.3381, 0.3966], ["O", 0.3253, 0.9064, 0.3179], ["N", 0.1174, 0.219, 0.3677], ["O", 0.8234, 0.8898, 0.6022], ["Ta", 0.9273, 0.8525, 0.5609], ["Ta", 0.3019, 0.2401, 0.3598], ["Ta", 0.9108, 0.6744, 0.6466], ["O", 0.5475, 0.9923, 0.5002], ["Si", 0.9477, 0.3622, 0.7153], ["Si", 0.6576, 0.6827, 0.6806], ["O", 0.0308, 0.1669, 0.6576], ["N", 0.4968, 0.3837, 0.6335], ["O", 0.6555, 0.005, 0.7358], ["N", 0.4104, 0.7635, 0.5418], ["Ta", 0.0532, 0.6718, 0.7581], ["O", 0.0701, 0.7907, 0.8062], ["O", 0.6814, 0.4847, 0.5509], ["O", 0.2689, 0.067, 0.7684], ["Ta", 0.5385, 0.6255, 0.8153], ["O", 0.2186, 0.1182, 0.4662], ["O", 0.3774, 0.5131, 0.5868], ["O", 0.7998, 0.3119, 0.7302], ["O", 0.9341, 0.7302, 0.4307], ["O", 0.7079, 0.3563, 0.4809], ["Ta", 0.4897, 0.6795, 0.5843], ["Si", 0.2139, 0.79, 0.2917], ["O", 0.5822, 0.4924, 0.3583], ["Si", 0.7745, 0.9905, 0.6], ["Si", 0.5741, 0.25, 0.332], ["O", 0.0045, 0.4338, 0.569], ["O", 0.6115, 0.6531, 0.6263], ["Ta", 0.5822, 0.4201, 0.4181], ["O", 0.1224, 0.3112, 0.5517], ["O", 0.4261, 0.6728, 0.7861], ["N", 0.9116, 0.405, 0.8292], ["O", 0.5347, 0.0287, 0.4087], ["O", 0.5093, 0.4541, 0.8184], ["Ta", 0.6173, 0.1993, 0.4447], ["Si", 0.1845, 0.5976, 0.3235], ["O", 0.7739, 0.1966, 0.4452], ["O", 0.9628, 0.147, 0.4437], ["Si", 0.0071, 0.153, 0.7131], ["Si", 0.676, 0.4769, 0.265], ["Si", 0.7306, 0.8807, 0.361], ["Si", 0.2287, 0.1192, 0.724], ["Si", 0.422, 0.02, 0.6331], ["Ta", 0.2905, 0.7245, 0.661], ["N", 0.2224, 0.7226, 0.7915], ["N", 0.8541, 0.021, 0.3618], ["O", 0.5567, 0.5677, 0.7136], ["O", 0.5891, 0.866, 0.3778], ["Si", 0.1672, 0.0118, 0.4269], ["Si", 0.018, 0.4886, 0.6209], ["Si", 0.117, 0.3585, 0.3715], ["O", 0.1238, 0.155, 0.74], ["O", 0.3938, 0.1288, 0.6168], ["N", 0.6948, 0.5563, 0.4609], ["O", 0.9834, 0.3808, 0.6609], ["O", 0.9922, 0.3522, 0.4867], ["N", 0.355, 0.2317, 0.6958], ["N", 0.6204, 0.2917, 0.3902], ["O", 0.8705, 0.5865, 0.7683], ["Ta", 0.6639, 0.7055, 0.4727], ["O", 0.6399, 0.9135, 0.571], ["Si", 0.1513, 0.8802, 0.6654], ["Ta", 0.0508, 0.7379, 0.4806], ["O", 0.1761, 0.7594, 0.8843], ["Ta", 0.9731, 0.7109, 0.3022], ["O", 0.605, 0.3636, 0.7557], ["O", 0.6715, 0.4374, 0.2111], ["O", 0.2416, 0.455, 0.4039], ["N", 0.1611, 0.6133, 0.6258], ["O", 0.5691, 0.5172, 0.2715], ["N", 0.6688, 0.8643, 0.4664], ["O", 0.1585, 0.0025, 0.688], ["O", 0.2426, 0.6795, 0.274], ["Si", 0.9105, 0.8208, 0.3984], ["O", 0.0121, 0.9731, 0.4145], ["N", 0.0815, 0.66, 0.3286], ["O", 0.2206, 0.531, 0.5127], ["N", 0.2873, 0.8884, 0.6501], ["Ta", 0.3942, 0.2518, 0.4788], ["Si", 0.3641, 0.2361, 0.6358], ["O", 0.4419, 0.7466, 0.6384], ["Ta", 0.544, 0.8909, 0.4466], ["N", 0.6923, 0.1536, 0.8724], ["O", 0.8468, 0.6874, 0.5902], ["O", 0.2591, 0.624, 0.7169], ["O", 0.1651, 0.8863, 0.4423], ["N", 0.612, 0.0634, 0.8618], ["O", 0.4308, 0.2214, 0.327], ["O", 0.7647, 0.7896, 0.3998], ["O", 0.992, 0.2674, 0.7346], ["O", 0.4842, 0.9944, 0.5881], ["Ta", 0.8024, 0.4154, 0.7815], ["Si", 0.9247, 0.2562, 0.4443], ["O", 0.4491, 0.2111, 0.8253], ["Si", 0.5216, 0.9979, 0.7279], ["O", 0.2392, 0.2178, 0.6101], ["O", 0.1841, 0.708, 0.4915], ["H", 0.5792, 0.9335, 0.2605], ["H", 0.7739, 0.8725, 0.2847], ["H", 0.627, 0.7638, 0.2942], ["H", 0.7225, 0.4011, 0.2023], ["H", 0.9995, 0.4204, 0.8236], ["H", 0.881, 0.3741, 0.8619], ["H", 0.779, 0.7836, 0.8139], ["H", 0.0922, 0.7182, 0.897]]}, "definitions": "The barrier for holes is the channel's valence edge less the insulator's, and that for electrons is the insulator's conduction edge less the channel's. By our own rule, the glass's valence edge passes over one filled level for every 20 anions, which in oxides usually puts it 0.2 to 0.7 eV under the highest, and with nitrogen can put it further. Its conduction edge passes over up to as many empty levels that are spread over fewer than ten atoms.", "run_times": ["r²SCAN and HSE06 on the channel in our DFT code, 2 runs (3 to 12 atoms): 17 to 235 s each on 16 vCPUs (AMD EPYC, Intel Xeon).", "melt, quench and vibrations of the glass with PET-MAD, 6 runs (105 atoms): 845 to 952 s each on 4 vCPUs (Intel Xeon).", "r²SCAN relaxation of the glass in our DFT code, 6 runs (105 atoms): 141 to 367 s each on 16 vCPUs (AMD EPYC, Intel Xeon).", "levels of the glass in our DFT code, once with HSE06 and twice with dielectric-dependent PBE0, 6 runs (105 atoms): 187 to 433 s each on 16 vCPUs (AMD EPYC, Intel Xeon).", "melt and quench of the film with PET-MAD, 16 runs (162 atoms): 2,442 to 3,248 s each on 4 vCPUs (AMD EPYC).", "relaxation of the sheet on the film with PET-MAD and D3, 16 runs (198 atoms): 333 to 951 s each on 4 vCPUs (AMD EPYC, Intel Xeon).", "r²SCAN+rVV10 relaxation of the stack in our DFT code, 16 runs (198 atoms): 106 to 210 s each on 16 vCPUs (AMD EPYC, Intel Xeon)."]}